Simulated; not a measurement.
{"formula": "Sc5Co2RhIn2", "space_group": "P4/mbm", "property": "magnetocrystalline anisotropy and orbital moments", "method": {"name": "r²SCAN with spin–orbit coupling, in the projected form, by second variation, summed by tetrahedra, without the spins' canting", "program": "dft", "known_error": "On 20 ferromagnetic metals in our tests, given their measured structures and orders, it had the measured easy direction for 16 and the anisotropy constant within a factor of two for 10, but another order can reverse its sign. r²SCAN has no unique form for spins that can tilt. On 60 random magnets with small cells, in the DFT code but with smearing, older PAW data and coarser k-meshes, the spin–orbit part in its multicollinear form, which we trust less, differed from the projected form's by a median of 21%, and had the other sign for 6."}, "notes": ["The anisotropy is for 0 K, and includes the dipolar energy. We haven't tested the orbital moments against measurements.", "An element's sites are numbered as they come in the structure.", "The remaining notes are on the crystal's structure and ground state.", "r²SCAN puts the magnetic metals Cr, Fe and Co too low in energy beside many of their compounds, so one that has been made can seem unstable, most of all where that element is among its competing phases.", "r²SCAN can give a metal moments that are too large, or that the real one lacks, and can choose the wrong order."], "caution": "The crystal's structure or ground state is in some doubt; see the notes after the results.", "structure": {"cell": {"a": 10.841, "c": 3.203}, "sites": [["Sc", "2c", 0, 0.5, 0.5], ["Sc", "8j", 0.0694, 0.1995, 0.5], ["Co", "4g", 0.3672, 0.8672, 0], ["Rh", "2a", 0, 0, 0], ["In", "4g", 0.1742, 0.6742, 0]], "relaxed_in": "r²SCAN", "starting_structure": "a calculated one from the Alexandria database"}, "values": {"anisotropy_constant_MJ_per_m3": -0.16, "anisotropy_energy_meV_per_magnetic_atom": -0.092, "easy_plane_at_right_angles_to": "c", "direction_is_clear_of_the_k_point_error": true, "orbital_moments_μB": {"spins along c": {"Sc1": -0.002, "Sc2": -0.002, "Co": 0.027}, "spins along a": {"Sc1": -0.003, "Sc2": -0.003, "Co": 0.035}}}, "ground_state": {"method": "r²SCAN", "program": "dft", "energy_above_hull_meV_per_atom": 136, "magnetic_order": "antiferromagnetic", "kind_of_order_is_decided_in_this_method": false}, "notes_on_the_results": {"notes": ["In the calculated order, spins are parallel out to 5.18 Å, and opposed in all of the Co–Co pairs at 5.99 Å and in none at 6.41 Å. The real crystal's pattern can be another.", "Spin–orbit coupling is added to the collinear state by second variation. In r²SCAN the spin moments within atomic spheres are Sc1 ±0.12, Sc2 ±0.11, Co ±0.78 μB.", "The spins lie in the plane at right angles to c. Along c they cost 0.092 meV per magnetic atom more, so K = −0.156 MJ/m³, to within about 0.021 from the k-points and how they are summed.", "In meV per magnetic atom, the energy along a less that along c is made of −0.068 from spin–orbit coupling in second variation with smearing, −0.024 from removing the smearing and +0.001 from the dipolar fields between the atoms (without a sample's shape). Half the change in each element's spin–orbit energy is Sc −0.008, Co −0.041, Rh −0.034, In +0.018. That splits what two elements cause together equally between them, and would add up to the first part if second order were exact.", "Orbital moments are means over a site's atoms, projected on orthogonalised (Löwdin) atomic orbitals, in second variation, and positive where parallel to the atom's spin.", "The dipolar part is summed over the spin density of the run without spin–orbit coupling. It leaves out each atom's field on itself, taking an atom to be all the points that lie nearest to it. With touching spheres as the atoms, it would be +0.000 meV per magnetic atom, in place of +0.001.", "In its projected form, r²SCAN sees the spin density only along the direction that is being tested, so a tilt of the spins away from that direction has no exchange field. Symmetry lets the spins cant when they lie along some of these directions. The projected form leaves out the energy of that canting, which can exceed the whole anisotropy, and reverse its sign.", "The finest k-mesh has 864 points. The directions' energies are summed on it by tetrahedra, which have no smearing but converge more slowly with the k-mesh. The density, the spin and orbital moments and the elements' shares have a Gaussian smearing of 0.1 eV. The PAW data and the cutoff, of 561 eV, are the defaults of the DFT code.", "The remaining notes are on the crystal's structure and ground state.", "The magnetic order is undecided, since the lowest states are too close to rank with confidence."]}, "run_times": {"this_property": ["r²SCAN single point (20 atoms, 108 k-points, spin-polarised): 52 s on 8 vCPUs (Intel Xeon).", "NumPy and SciPy, dipolar sum over the spin density: 15 s on 8 vCPUs (Intel Xeon).", "r²SCAN single point with force-theorem magnetic anisotropy, continued from the converged state (20 atoms, 108 k-points, 864-point k-mesh for the non-self-consistent bands, spin-polarised): 7.8 min on 8 vCPUs (Intel Xeon).", "Together these used 71 vCPU-minutes."]}}